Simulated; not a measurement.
{"formula": "C2H3Cl3", "space_group": "Pnma", "property": "band gap", "method": {"name": "HSE06, without phonons or spin–orbit coupling, but for the values that name the coupling", "program": "dft", "known_error": "In our tests on crystals of molecules or rare-gas atoms, HSE06's gap was 2 to 4.6 eV narrower than our G₀W₀'s and 3.8 narrower than one measured band gap, though 0.3 above one edge of absorption."}, "notes": ["HSE06's band edges were sought on its k-mesh, at points where the ground state's bands lie at or near their edges, and where its own levels pointed to a narrower gap. So a place that symmetry doesn't fix is usually taken from those bands, and is only rough.", "Coordinates of k are in the reciprocal axes of the conventional cell."], "structure": {"cell": {"a": 11.261, "b": 7.701, "c": 5.705}, "sites": [["C", "4c", 0.0479, 0.25, 0.2228], ["C", "4c", 0.4163, 0.25, 0.3198], ["H", "4c", 0.0645, 0.25, 0.4111], ["H", "8d", 0.0871, 0.1344, 0.1446], ["Cl", "4c", 0.3851, 0.25, 0.6277], ["Cl", "8d", 0.1513, 0.5616, 0.6933]], "relaxed_in": "r²SCAN+rVV10", "starting_structure": "a measured one from the Crystallography Open Database"}, "values": {"band_gap_eV": 6.11, "gap_type": "direct", "valence_top_at": "near k = (0, 0, 0.38)", "conduction_bottom_at": "near k = (0, 0, 0.38)", "least_direct_gap_eV": 6.11, "band_gap_with_spin_orbit_eV": 6.11}, "ground_state": {"method": "r²SCAN+rVV10", "program": "dft", "energy_above_hull_meV_per_atom": 167, "band_gap_eV": 4.88, "magnetic_order": "none"}, "notes_on_the_results": {"notes": ["Spin–orbit coupling doesn't change the gap in r²SCAN on this structure, and so is taken not to change HSE06's.", "The remaining notes are on the crystal's structure and ground state.", "Its volume ends 9% smaller than in the measured structure from which it began. The calculation leaves out thermal and zero-point expansion.", "Another structure of this formula, a measured one (COD 7103362) in space group P2_1/c, made of separate C₂H₃Cl₃ molecules whose atoms are bonded differently, lies 22 meV per atom below the crystal."]}, "run_times": {"this_property": ["HSE06 single point with band energies (32 atoms, 18 k-points, bands at 8 k-points): 14 s on 16 vCPUs (AMD EPYC).", "r²SCAN single point (32 atoms, 16 k-points): 13 s on 4 vCPUs (Intel Xeon).", "r²SCAN single point (32 atoms, 80 k-points): 17 s on 16 vCPUs (Intel Xeon).", "r²SCAN single point with band energies, 3 runs (32 atoms, 16 k-points): from 10 s (bands at 17 k-points) to 17 s (bands at 38 k-points) on 16 vCPUs, summing to 38 s.", "r²SCAN+SOC single point with band energies (32 atoms, 16 k-points, with a search for the band edges over many further k-points): 13 s on 16 vCPUs (AMD EPYC).", "Together these used 23 vCPU-minutes.", "Of these, the runs added for a study of the band edges with spin–orbit coupling (methods run: r²SCAN, r²SCAN+SOC) used 19 vCPU-minutes.", "A calculation may also rest on runs that weren't added for it."]}}